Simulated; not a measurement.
{"formula": "Ca2Rh3PtSb4", "space_group": "P-4m2", "property": "Bader charges", "method": {"name": "r²SCAN, with Bader's analysis of the density", "program": "our DFT code", "known_error": "In our tests on over 100 crystals, our DFT code's and VASP's mean charges of an element differed by 0.01 e in the median, and by about 0.3 e at most, in perchlorates, where our DFT code's match a calculation with all the electrons."}, "notes": ["Sites are numbered by element in the order of the structure's list, and are given only where an element's atoms differ by 0.05 e or more.", "A Bader charge is not an oxidation state: in a salt it's usually smaller, and in an alloy it also counts how the atoms share the space.", "Our own script averages the atoms' charges, and gives any maximum of the density on a bond between two like atoms of a non-metal or metalloid to those atoms.", "Electrons between the atoms, as in an electride, count as an atom's unless the density has a maximum there.", "The values leave out spin–orbit coupling."], "structure": {"cell": {"a": 4.559, "c": 10.405}, "sites": [["Ca", "2g", 0, 0.5, 0.2455], ["Rh", "1a", 0, 0, 0], ["Rh", "2g", 0, 0.5, 0.6224], ["Pt", "1b", 0.5, 0.5, 0], ["Sb", "1c", 0.5, 0.5, 0.5], ["Sb", "1d", 0, 0, 0.5], ["Sb", "2g", 0, 0.5, 0.8691]], "relaxed_in": "r²SCAN", "starting_structure": "a calculated one from the Alexandria database"}, "values": {"mean_charges_e": {"Ca": 1.46, "Rh": -0.84, "Pt": -0.99, "Sb": 0.15}, "charges_of_unlike_sites_e": {"Rh1": -0.62, "Rh2": -0.95}, "mean_basin_volumes_Å3": {"Ca": 14.7, "Rh": 22.4, "Pt": 24.8, "Sb": 23.7}}, "ground_state": {"method": "r²SCAN", "program": "our DFT code", "energy_above_hull_meV_per_atom": 87, "magnetic_order": "none"}, "run_times": {"this_property": ["Our DFT code, r²SCAN single point with Bader charges (10 atoms, 432 k-points): 45 s on 4 vCPUs (AMD EPYC)."]}}